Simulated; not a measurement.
{"formula": "Cu6Se2S", "space_group": "C2/m", "property": "electric field gradients and quadrupole couplings", "method": {"name": "r²SCAN", "program": "dft", "known_error": "In our tests on 74 crystals, 83 quadrupole couplings of various elements lay typically 10% from the measured ones, and within 25% four times in five, though small ones can be far off."}, "notes": ["The gradients are for atoms at rest. Vzz is the tensor's principal value of largest size. A coupling is the size of eQVzz/h, for the isotope's tabulated quadrupole moment Q (Stone, IAEA, INDC(NDS)-0833, 2021). A site's number counts its element's sites in the structure's order.", "The remaining notes are on the crystal's structure and ground state.", "r²SCAN puts Cu's and Ag's filled d levels too high, so such a compound's gap is typically 0.6 to 1.1 eV too narrow, and can close."], "caution": "Some of these results are doubtful; see the notes after them.", "values": {"sites": {"Cu1": {"Vzz_1e21_V_per_m2": 2.88, "asymmetry": 0.76, "Vzz_axis": "along b", "isotope": "63Cu", "quadrupole_coupling_size_MHz": 15.3, "highest_NQR_line_MHz": 8.35}, "Cu2": {"Vzz_1e21_V_per_m2": -4.23, "asymmetry": 0.88, "Vzz_axis": "along b", "isotope": "63Cu", "quadrupole_coupling_size_MHz": 22.5, "highest_NQR_line_MHz": 12.6}, "Cu3": {"Vzz_1e21_V_per_m2": 6.44, "asymmetry": 0.01, "Vzz_axis": "along c", "isotope": "63Cu", "quadrupole_coupling_size_MHz": 34.2, "highest_NQR_line_MHz": 17.1}, "Se": {"Vzz_1e21_V_per_m2": 16.9, "asymmetry": 0.74}, "S": {"Vzz_1e21_V_per_m2": -10.8, "asymmetry": 0.21, "isotope": "33S", "quadrupole_coupling_size_MHz": 18.1, "highest_NQR_line_MHz": 9.14}}}, "structure": {"cell": {"a": 12.662, "b": 3.872, "c": 7.375, "beta": 120.85}, "sites": [["Cu", "4i", 0.0571, 0, 0.3377], ["Cu", "4i", 0.2835, 0, 0.4266], ["Cu", "4i", 0.3819, 0, 0.8398], ["Se", "4i", 0.1648, 0, 0.7052], ["S", "2a", 0, 0, 0]], "relaxed_in": "r²SCAN", "starting_structure": "a calculated one from the Alexandria database"}, "ground_state": {"method": "r²SCAN", "program": "dft", "energy_above_hull_meV_per_atom": 86, "magnetic_order": "none"}, "notes_on_the_results": {"notes": ["By Löwdin's projections, Cu1's d orbitals hold 9.76 electrons, and dxy + dx²−y² − (dxz + dyz)/2 − dz² is −0.08, with z along the axis of Vzz; Cu2's d orbitals hold 9.80 electrons, and dxy + dx²−y² − (dxz + dyz)/2 − dz² is +0.03, with z along the axis of Vzz; Cu3's d orbitals hold 9.81 electrons, and dxy + dx²−y² − (dxz + dyz)/2 − dz² is −0.01, with z along the axis of Vzz. These counts move charge from anions to cations, so they compare only between sites with like neighbours, and to about 0.03 electron. A positive imbalance makes Vzz more positive, but uneven p orbitals, which aren't counted, often outweigh it.", "At Se and S, a coarser mesh of k-points may change the gradient by up to a quarter, or by 0.04 × 10²¹ V/m² where it is small.", "Where the asymmetry is near 1, Vzz's sign and axis say little."]}, "run_times": {"this_property": ["r²SCAN single point with electric field gradients, 2 runs (9 atoms): 36 s (1,323 k-points) and 72 s (2,673 k-points) on 16 vCPUs (Intel Xeon).", "r²SCAN single point (9 atoms, 640 k-points): 44 s on 16 vCPUs (Intel Xeon).", "Together these used 41 vCPU-minutes."]}}